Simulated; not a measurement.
{"material": "amorphous Mo₅₈Ti₁₆Al₁₄Nb₁₂", "nominal_atomic_percent": {"Al": 14.0, "Mo": 58.0, "Nb": 12.0, "Ti": 16.0}, "how_its_cells_were_made": "The learned potential PET-MAD-S 1.6 cooled 6 melts of about 100 atoms (starting temperature 2400 to 2700 K) at 26 to 86 K/ps, with its pressure corrected to DFT's, to 45% of their starting temperature, and then to 300 K in a few ps. VASP, in r²SCAN at one k-point, without spin, then relaxed each glass's atoms and volume at 0 K. So fast a quench leaves more disorder than a real glass has, and the composition may really crystallise or unmix.", "cell": "Number 1 of 6. One cell's values scatter about the glass's.", "atoms_in_the_cell": {"Al": 14, "Mo": 58, "Nb": 12, "Ti": 16}, "structure": {"method": "A learned potential's quench, relaxed in r²SCAN by VASP.", "cubic_cell_side_angstrom": 11.773, "positions_angstrom": {"Al": [[9.26, 9.18, 1.34], [7.72, 7.71, 3.2], [2.25, 6.05, 7.5], [0.73, 10.81, 8.83], [9.95, 7.24, 7.96], [9.5, 2.73, 2.38], [8.57, 5.16, 2.89], [6.23, 0.3, 6.13], [4.25, 5.44, 6.01], [0.42, 8.74, 4.7], [3.82, 2.3, 10.11], [11.67, 3.94, 11.28], [2.66, 9.06, 8.62], [7.52, 4.2, 9.18]], "Mo": [[10.91, 5.09, 1.66], [0.09, 5.72, 8.94], [3.59, 0.67, 5.83], [4.48, 10.33, 4.44], [4.74, 1.61, 0.85], [4.0, 7.45, 0.78], [3.08, 6.7, 10.02], [4.26, 3.55, 2.51], [6.08, 3.28, 11.22], [10.53, 1.52, 11.62], [11.28, 10.8, 6.32], [7.31, 11.56, 8.59], [2.04, 4.22, 9.65], [1.96, 4.97, 4.99], [6.79, 9.12, 9.65], [0.29, 2.09, 2.18], [7.43, 6.67, 8.22], [10.13, 0.54, 8.96], [9.53, 4.73, 7.22], [1.18, 11.54, 1.04], [8.64, 6.14, 5.42], [9.62, 5.7, 10.1], [5.58, 0.79, 3.4], [4.77, 4.72, 8.95], [0.86, 11.39, 3.95], [3.91, 4.6, 0.12], [0.05, 8.1, 9.84], [10.42, 1.98, 6.67], [0.04, 9.46, 2.1], [1.67, 5.83, 0.2], [7.27, 9.24, 7.14], [9.87, 10.25, 3.87], [6.22, 6.33, 10.65], [11.64, 6.35, 5.93], [3.16, 3.12, 7.44], [2.1, 10.33, 6.27], [4.86, 9.96, 7.21], [8.35, 3.56, 4.9], [5.75, 11.55, 10.9], [1.09, 1.07, 6.83], [5.24, 8.41, 2.98], [7.69, 1.22, 0.92], [8.92, 11.5, 6.4], [2.52, 9.47, 3.09], [9.02, 8.2, 10.55], [4.42, 9.11, 10.49], [6.16, 5.34, 4.0], [2.04, 2.49, 0.29], [8.45, 10.97, 11.19], [11.08, 10.4, 11.22], [6.52, 4.71, 6.8], [6.17, 5.83, 1.4], [1.76, 4.12, 2.4], [0.45, 8.41, 7.36], [7.96, 1.75, 10.11], [1.64, 2.43, 4.65], [8.57, 6.69, 0.79], [3.39, 0.12, 8.37]], "Nb": [[4.28, 10.43, 1.25], [10.07, 0.01, 1.9], [3.69, 6.09, 3.14], [1.92, 8.96, 0.01], [8.6, 4.01, 0.08], [1.09, 1.69, 9.57], [2.99, 0.83, 2.77], [10.21, 3.15, 9.18], [4.83, 7.35, 8.05], [8.01, 1.01, 4.05], [10.35, 7.22, 3.24], [5.27, 2.82, 5.12]], "Ti": [[7.2, 9.99, 4.66], [9.57, 8.66, 5.75], [6.03, 7.52, 5.51], [2.89, 11.61, 10.92], [10.76, 1.3, 4.38], [7.03, 10.76, 2.11], [1.17, 6.9, 2.74], [7.99, 2.28, 7.22], [11.22, 7.4, 0.39], [5.59, 2.06, 8.23], [11.06, 4.34, 4.32], [9.77, 9.86, 8.58], [0.6, 3.82, 7.02], [3.0, 7.91, 5.52], [6.6, 8.68, 0.45], [6.77, 3.17, 2.44]]}}, "density": {"method": "The volume that VASP's r²SCAN gave after the learned potential's quench.", "known_error": "Against 31 measured amorphous metals it was 3% high on average, and its root-mean-square error in a change was 9%.", "g_per_cm3": 7.96}, "resistivity": {"method": "Calculated by the Kubo–Greenwood formula, in r²SCAN without spin, by our plane-wave PAW DFT code, at 500 eV on a shifted 3×3×3 mesh. The formula's delta function is broadened to a half-width of 0.1 eV at 1/e of its height. The conductivity is averaged over the axes. The structure is VASP's relaxed one, with no thermal motion, so the temperature enters only by the Fermi function. Spin–orbit coupling, localisation beyond the cell, and a real sample's impurities, voids and surfaces are left out.", "known_error": "It narrowly missed our bar on 93 measured amorphous metals with under 40% of Mn, Fe and Co. It was about 10% low on average, and the root-mean-square error of the logarithm was 26% (32% among films), against 53% for one constant. By a split made afterwards, the 71 that are based on transition metals give 21% against 28%, with 83% of clearly different pairs in the right order, where our bar is 85%. All ten that measure over 300 µΩ cm came out at 0.4 to 0.7 of that. Only one of the 93 held nitrogen, and none was a boride or phosphide of an early transition metal.", "cautions": ["Some of these results are doubtful; see the notes after them."], "at_300_k_microohm_cm": 129.0, "at_other_broadenings_microohm_cm": {"0.05 eV": 127.0, "0.2 eV": 130.0, "0.4 eV": 127.0}, "notes_on_the_results": {"cautions": ["In this cell, Bragg reflections are stronger than in most of our glasses, and such partial order can lower the resistivity.", "Among the checked alloys that were calculated at 100 to 200 µΩ cm, one constant did as well as this method (22%), so a small difference from another such alloy may not be real."]}}, "density_of_states": {"method": "Our sums over the same levels, in r²SCAN without spin, by our plane-wave PAW DFT code, each broadened by exp(−x²/s²) with s = 0.15 eV, and counting both spins.", "known_error": "It wasn't checked against measurements. A measured Sommerfeld coefficient is larger than the bare one, by the electrons' coupling to vibrations and spins.", "at_the_fermi_level_per_ev_and_atom": 0.79}, "run_times": ["r²SCAN ground state and Kubo–Greenwood sums in our DFT code (100 atoms): 257 s on 16 vCPUs (AMD EPYC)."]}